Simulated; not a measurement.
{"formula": "AlRuO4", "space_group": "P2_1/c", "property": "Bader charges", "method": {"name": "r²SCAN, with Bader's analysis of the density", "program": "our DFT code", "known_error": "In our tests on over 100 crystals, our DFT code's and VASP's mean charges of an element differed by 0.01 e in the median, and by about 0.3 e at most, in perchlorates, where our DFT code's match a calculation with all the electrons."}, "notes": ["Sites are numbered by element in the order of the structure's list, and are given only where an element's atoms differ by 0.05 e or more.", "A Bader charge is not an oxidation state: in a salt it's usually smaller, and in an alloy it also counts how the atoms share the space.", "Our own script averages the atoms' charges, and gives any maximum of the density on a bond between two like atoms of a non-metal or metalloid to those atoms.", "The remaining notes are on the crystal's structure and ground state.", "r²SCAN can choose the wrong magnetic order, or give one to a crystal that really has none."], "caution": "The crystal's structure or ground state is in some doubt; see the notes after the results.", "structure": {"cell": {"a": 5.343, "b": 4.495, "c": 5.357, "beta": 114.05}, "sites": [["Al", "2a", 0, 0, 0], ["Ru", "2d", 0.5, 0, 0.5], ["O", "4e", 0.1496, 0.1975, 0.3456], ["O", "4e", 0.3424, 0.692, 0.6476]], "relaxed_in": "r²SCAN", "starting_structure": "a calculated one from the Alexandria database"}, "values": {"mean_charges_e": {"Al": 2.6, "Ru": 2.19, "O": -1.2}, "charges_of_unlike_sites_e": {"O1": -1.28, "O2": -1.12}, "mean_basin_volumes_Å3": {"Al": 3.2, "Ru": 9.6, "O": 11.5}}, "ground_state": {"method": "r²SCAN", "program": "our DFT code", "energy_above_hull_meV_per_atom": 7, "magnetic_order": "antiferromagnetic"}, "notes_on_the_results": {"notes": ["The remaining notes are on the crystal's structure and ground state.", "The crystal lies 7 meV per atom above another structure of this formula, one from our own calculations in space group I4_1md.", "Without a U, the gap in r²SCAN of a compound with moments on an open d shell can be several times too narrow.", "The ground state leaves out spin–orbit coupling, which is strong on Ru, and can change or remove the moments, and with them the order and any gap."]}, "run_times": {"this_property": ["Our DFT code, r²SCAN single point with Bader charges (24 atoms, 180 k-points, spin-polarised): 25 s on 16 vCPUs (AMD EPYC)."]}}